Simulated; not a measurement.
{"formula": "Np2ClF6", "space_group": "Immm", "property": "electric field gradients and quadrupole couplings", "method": {"name": "r²SCAN+U (U = 1 eV on Np)", "program": "dft", "known_error": "In our tests on 74 crystals, none a known magnet or with a U, 83 quadrupole couplings lay typically 10% from the measured ones, but small ones can be far off, and in four salts with nearly degenerate d orbitals Fe's Mössbauer splittings were mostly 1.6 to 3 times too large."}, "notes": ["The gradients are for atoms at rest. Vzz is the tensor's principal value of largest size. A coupling is the size of eQVzz/h, for the isotope's tabulated quadrupole moment Q (Stone, IAEA, INDC(NDS)-0833, 2021). A site's number counts its element's sites in the structure's order.", "Spin–orbit coupling is left out, which can move the gradients at and beside Np. In our tests it moved some heavy elements' by next to nothing, and Bi's in Bi₂Se₃ by over half.", "The remaining notes are on the crystal's structure and ground state.", "The ground state's moments on neptunium are the spins alone, without the orbital moments that spin–orbit coupling brings. The real moments on neptunium, and their order, may be quite different, or they may vanish.", "r²SCAN+U can choose the wrong magnetic order, or give one to a crystal that really has none."], "caution": "Some of these results are doubtful; see the notes after them.", "values": {"sites": {"Np": {"Vzz_1e21_V_per_m2": null}, "Cl": {"Vzz_1e21_V_per_m2": 7.78, "asymmetry": 0.48, "Vzz_axis": "towards a neighbouring Np", "isotope": "35Cl", "quadrupole_coupling_size_MHz": 15.4, "highest_NQR_line_MHz": 7.96}, "F1": {"Vzz_1e21_V_per_m2": 4.74, "asymmetry": 0.02}, "F2": {"Vzz_1e21_V_per_m2": -4.07, "asymmetry": 0.12}}}, "structure": {"cell": {"a": 4.139, "b": 7.242, "c": 9.356}, "sites": [["Np", "4i", 0, 0, 0.2924], ["Cl", "2a", 0, 0, 0], ["F", "4h", 0, 0.1689, 0.5], ["F", "8l", 0, 0.3323, 0.2144]], "relaxed_in": "r²SCAN+U (U = 1 eV on Np)", "starting_structure": "a calculated one from the Alexandria database"}, "ground_state": {"method": "r²SCAN+U", "program": "dft", "energy_above_hull_meV_per_atom": 48, "magnetic_order": "ferromagnetic", "kind_of_order_is_decided_in_this_method": false}, "notes_on_the_results": {"notes": ["In 10²¹ V/m², Vzz comes out as −6.3 (asymmetry 0.44) at Np. That isn't given as a value, since the f shell may be partly filled, and this calculation can't be relied on for which of its orbitals are filled.", "By Löwdin's projections, Cl's p orbital along the axis of Vzz holds 1.70 electrons, and the two across it 1.84 each on average. These counts move charge from anions to cations, so they compare only between sites with like neighbours, and to about 0.03 electron. In our tests an imbalance of under 0.2 electron followed the gradient poorly.", "At F1 and F2, a coarser mesh of k-points may change the gradient by up to a quarter, or by 0.04 × 10²¹ V/m² where it is small.", "The gradients are those of the magnetic state, whose order, uneven filling of the orbitals or slight distortion can give a site a gradient or an asymmetry that the structure's symmetry forbids. Where it makes a site's atoms differ, the largest is given. Vzz runs from −4.07 to −3.71 at F2. An NQR line leaves out the hyperfine field of that order, which would split it.", "The remaining notes are on the crystal's structure and ground state.", "The magnetic order is undecided, since the lowest states are too close to rank with confidence.", "An order of the f orbitals strains the crystal by up to 2.1% and shifts atoms by up to 0.04 Å, which is averaged out in the structure that is given.", "The electrons with a U may settle in several states, and this is the lowest that a search found in this cell. An order of f orbitals can distort a crystal far more here than it really does.", "The crystal comes out as a metal with its U, which suits insulators: a U favours moments, and an order of charges or orbitals that would open a gap can be missed."]}, "run_times": {"this_property": ["r²SCAN+U single point with electric field gradients, 2 runs (9 atoms, spin-polarised): 1.7 min (2,880 k-points) and 2.4 min (1,350 k-points) on 16 vCPUs.", "r²SCAN+U single point (9 atoms, 768 k-points, spin-polarised): 2.9 min on 16 vCPUs (Intel Xeon).", "Together these used 1.9 vCPU-hours."]}}